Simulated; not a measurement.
{"formula": "Na2AgPdF6", "space_group": "P1", "property": "effective masses", "method": {"name": "r²SCAN without spin–orbit coupling or phonons, as the bare bands' conductivity masses, averaged over each edge's carriers at 300 K", "program": "The DFT code and BoltzTraP2 26.3.1", "known_error": "We have no test on magnets, whose masses depend strongly on the functional."}, "notes": ["A carrier's mass is the harmonic mean over directions.", "The distance to the next band is the least at one k-point, among the states within 0.1 eV of the edge.", "A density-of-states mass is that of one band with both spins which would hold as many carriers.", "The moments are held in their order, which a real crystal may have lost at 300 K. Another order, even of nearly the same energy, can halve or double a heavy mass.", "Coordinates of k are in the reciprocal axes of the conventional cell.", "The remaining notes are on the crystal's structure and ground state.", "r²SCAN can choose the wrong magnetic order, or give one to a crystal that really has none."], "caution": "Some of these results are doubtful; see the notes after them.", "structure": {"cell": {"a": 5.642, "b": 5.665, "c": 5.987, "alpha": 62.95, "beta": 62.41, "gamma": 60.94}, "sites": [["Na", "1a", 0, 0, 0], ["Na", "1a", 0.4871, 0.4808, 0.5293], ["Ag", "1a", 0.2014, 0.1961, 0.3903], ["Pd", "1a", 0.6925, 0.6884, 0.9162], ["F", "1a", 0.047, 0.7842, 0.7039], ["F", "1a", 0.3384, 0.6003, 0.1524], ["F", "1a", 0.4184, 0.0676, 0.6928], ["F", "1a", 0.6044, 0.8913, 0.157], ["F", "1a", 0.7914, 0.4498, 0.7015], ["F", "1a", 0.8886, 0.3093, 0.1945]], "relaxed_in": "r²SCAN", "starting_structure": "a calculated one from the Alexandria database"}, "values": {"electron_mass_mₑ": 2.4, "electron_masses_by_direction_mₑ": {"at 4° from [10−1]": 1.2, "at 4° from b": 2.8, "at 4° from [1−11]": 34}, "electron_density_of_states_mass_mₑ": 2.8, "effective_density_of_conduction_states_at_300_K_per_cm3": 1.2e+20, "conduction_bottom_at": "zone-boundary point k = (0.5, 0, 0)", "distance_to_the_next_conduction_band_of_its_spin_eV": 3.41, "distance_to_the_conduction_bottom_of_the_other_spin_eV": 0.44, "hole_mass_mₑ": 1.8, "hole_masses_by_direction_mₑ": {"at 6° from [1−11]": 0.99, "at 16° from [10−1]": 2.8, "at 12° from b": 3.2}, "hole_density_of_states_mass_mₑ": 1.4, "effective_density_of_valence_states_at_300_K_per_cm3": 4e+19, "valence_top_at": "Γ", "distance_to_the_next_valence_band_of_its_spin_eV": 1.09, "distance_to_the_valence_top_of_the_other_spin_eV": 0.62}, "ground_state": {"method": "r²SCAN", "program": "dft", "energy_above_hull_meV_per_atom": 27, "magnetic_order": "ferromagnetic"}, "notes_on_the_results": {"notes": ["The gap of these bands, 0.29 eV, is well under HSE06's, 1.63, so their edges may be other states than the real ones, or have other shapes.", "The remaining notes are on the crystal's structure and ground state.", "Without a U, the gap in r²SCAN of a compound with moments on an open d shell can be several times too narrow."]}, "run_times": {"this_property": ["r²SCAN single point with band energies, 5 runs (10 atoms, 336 k-points, spin-polarised): from 42 s (bands at 307 k-points) to 80 s (bands at 271 k-points) on 16 vCPUs (Intel Xeon), summing to 4.8 min.", "BoltzTraP2, band interpolation and Boltzmann transport (10 atoms, 3 bands, 735 irreducible k-points): 12 s on 4 vCPUs (Intel Xeon).", "Together these used 78 vCPU-minutes."]}}